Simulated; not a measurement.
{"formula": "ZnP2", "space_group": "P4_32_12", "property": "point defect", "of": {"defect": "Si on P's site", "site": ["P", "8b", 0.1808, 0.6967, 0.441]}, "method": {"name": "DD-RSH-CAM supercell at one k-point, with the atoms held where r²SCAN left them after a search in PBEsol, and corrected for its size", "program": "VASP 6.6.1, with our DFT code for the band gap and the permittivities, and pydefect 0.10.1 for the correction", "known_error": "Four deep acceptors' levels were 0.4 to 1.2 eV deeper than measured."}, "notes": ["Only the nearest neighbours are listed, so longer bonds may be left out.", "The remaining notes are on the crystal's structure and ground state.", "The gap in r²SCAN is typically 20 to 30% too narrow, by our tests."], "caution": "Some of these results are doubtful; see the notes after them.", "structure": {"cell": {"a": 5.059, "c": 18.432}, "sites": [["Zn", "8b", 0.1374, 0.3457, 0.1991], ["P", "8b", 0.0087, 0.0178, 0.374], ["P", "8b", 0.1808, 0.6967, 0.441]], "relaxed_in": "r²SCAN", "starting_structure": "a measured one from the Crystallography Open Database"}, "values": {"host_band_gap_eV": 2.15, "stable_charges": [1, 0, -1], "transition_levels": [{"charges": "+1/0", "above_valence_band_eV": 0.27, "below_conduction_band_eV": 1.89}, {"charges": "0/-1", "above_valence_band_eV": 0.84, "below_conduction_band_eV": 1.31}]}, "ground_state": {"method": "r²SCAN", "program": "our DFT code", "energy_above_hull_meV_per_atom": 0, "magnetic_order": "none"}, "notes_on_the_results": {"notes": ["Charges from +1 to −1 were calculated, in a supercell of 96 atoms whose images lie 10.1 Å apart. There, at one mean-value k-point, away from Γ, VASP relaxed seven defect structures with PBEsol, and then, with r²SCAN, the best at each charge that the defect held. A relaxation stops, often at its first step in the second functional, once it is predicted to gain under 4 meV more in the first or 8 meV in the second, and that gain is counted. One that runs out of steps may have up to 50 meV left. The size correction (after Kumagai and Oba) uses a static permittivity of 9.5 to 10.2 by axis. Of two sites it is on the one that is lowest at a charge of −1, by 0.07 eV in PBEsol. Its other charges were started only there, and on another site its levels may differ.", "VASP then ran DD-RSH-CAM on three of the defect's structures and on the perfect cell, with the atoms held. Those are the states that were stable in r²SCAN or might become so, and the hybrid hasn't tested any other charge. The valence-band top is the perfect cell's highest level, moved by r²SCAN's step from its k-point to the true top, and the gap of 2.2 eV is DD-RSH-CAM's by our DFT code. DD-RSH-CAM's share of exact exchange falls from 100% at short range to 11% at long range, which is the inverse of the crystal's electronic permittivity, and is half way between at 0.4 Å.", "As the Fermi level rises through the gap, the defect's charge goes from +1 to 0, then −1. (+1/0) lies 0.27 eV above the valence-band top and 1.89 eV below the conduction-band bottom. (0/−1) lies 0.84 eV above the valence-band top and 1.31 eV below the conduction-band bottom.", "Counting from the valence-band top, the study from r²SCAN's energies, in HSE06's gap of 2.1 eV, has (+1/0) at 0.30 eV; (0/−1) at 0.81 eV. That puts (+1/0) 1.84 eV and (0/−1) 1.34 eV below HSE06's conduction-band bottom. Not all of that study's levels are settled.", "At a charge of −1, it has 2 P at 2.23 to 2.26 Å and 2 Zn at 2.33 to 2.38 Å, where P had 2 P at 2.17 to 2.22 Å and 2 Zn at 2.35 to 2.40 Å. At a charge of 0, with one unpaired electron and 44% of the atoms' spin on one Si and one Zn, it has 2 P at 2.24 Å and 2 Zn at 2.43 Å, where P had 2 P at 2.17 to 2.22 Å and 2 Zn at 2.35 to 2.40 Å. At a charge of +1, it has 2 P at 2.23 Å and 2 Zn at 2.43 to 2.56 Å, where P had 2 P at 2.17 to 2.22 Å and 2 Zn at 2.35 to 2.40 Å.", "At a charge of +1, DD-RSH-CAM leaves a force of 0.8 eV/Å, net of any in the perfect cell, on an atom, so that state might gain up to some tenths of an eV by relaxing."]}, "run_times": {"this_property": ["Our DFT code, r²SCAN DFPT permittivity and Born charges with their ground state (24 atoms, 32 k-points, further k-points of its own for the field's response): 58 s on 16 vCPUs (AMD EPYC).", "Our DFT code, RPA@r²SCAN dielectric matrix at one q-point with its ground state (24 atoms, 4 k-points, 1,968 empty bands, 150 eV screening cutoff): 2.4 min on 16 vCPUs (AMD EPYC).", "Our DFT code, DD-RSH-CAM single point (24 atoms, 36 k-points): 3.0 min on 16 vCPUs (AMD EPYC).", "Our DFT code, DD-RSH-CAM's screened stand-in single point with band energies (24 atoms, 36 k-points, bands at 1 k-point): 3.3 min on 16 vCPUs (AMD EPYC).", "Our DFT code, r²SCAN single point (24 atoms, 32 k-points): 16 s on 4 vCPUs (AMD EPYC).", "Our DFT code, HSE06 single point with band energies (24 atoms, 36 k-points, bands at 1 k-point): 2.8 min on 16 vCPUs (AMD EPYC).", "Our DFT code, r²SCAN single point with band energies (24 atoms, 36 k-points, bands at 4 k-points): 17 s on 4 vCPUs (AMD EPYC).", "Our DFT code, r²SCAN DFPT Γ-point phonons, permittivity and Born charges with their ground state (24 atoms, 32 k-points, further k-points of its own for the field's response): 2.4 min on 16 vCPUs (AMD EPYC).", "pydefect, finite-size charge corrections, 9 runs: 2 to 3 s each on 4 vCPUs, summing to 22 s.", "Its runs, timed or not, include those on the perfect crystal, and the semilocal search for the defect's structures."]}}